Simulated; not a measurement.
{"material": "amorphous SiO₂/largely crystalline HfO₂ with an oxide layer of 50% Nb and 50% Tb", "family": "dipole layers between amorphous silica and largely crystalline hafnia", "design": {"dopant": "Nb", "codopant": "Tb", "share": 50}, "added_cations_1e14_per_cm2": {"Nb": 3.63, "Tb": 3.63}, "method": "Learned potentials made this structure. NEP89 quenched the two films, and PET-MAD relaxed them, and then, with every mass set to 25 u, melted the middle of the stack at 5000 K, held it at 3200 K for 4.5 ps, cooled it to 1400 K in 9 ps and then to 100 K, and relaxed it. r²SCAN in our DFT code at 500 eV (PAW, Γ point, dipole correction) then relaxed it for up to 12 steps, towards 0.12 eV/Å. Atoms tagged 0 stayed where the potentials put them, and those tagged 2 moved as one body. The undoped stacks' and crystalline oxides' values were calculated beforehand in our DFT code, with the same PAW files. A threshold shift is the vacuum step of a blank, which is the same stack with a layer of HfO₂, less this stack's. The learned potential is poor for open 4f shells, so it melted Y in place of Tb, and only the DFT relaxation tells the two apart. There Tb is trivalent, with its 4f electrons held in the core, so their levels are left out of the gap.", "check_against_measurements": "This method missed its check: for six elements, differences between mean shifts were 0.32 V off, where 0.25 was allowed and predicting no change gives 0.44. That supports a large change's direction, and not its size. The other quantities are unchecked. No measured shift was compared for Nb. No measured shift was compared for Tb.", "limits": "There is no silicon channel, gate metal or fixed charge, and the layer was put at the interface by hand. The potentials have no explicit long-range electrostatics. PET-MAD's energies favour large dipoles more than r²SCAN's do, so it probably exaggerates differences between layers. The slab's free faces can set its gap. The melt's height is fixed by an assumed volume for each oxide, which the added thickness mostly repeats.", "note": "This is one small glass. Its step scatters from glass to glass by 0.6 to 1.2 V, depending on the layer, so only the mean of many is a prediction. A state's shares are as our DFT code divides it among the atoms, and another division would give other shares.", "caution": "Some of these results are doubtful; see the notes after them.", "zero_of_the_shifts": "The blank only adds HfO₂ to HfO₂, which should shift nothing, yet its vacuum step lies 0.26 ± 0.05 V from that of the stack with no layer, for an unknown cause. So the zero of these shifts is unsure by about that much, and those from the blank were mostly more negative than the measured ones. This layer's mean shift is negative from the blank and positive from the stack with no layer, so the calculation doesn't show which way it moves a threshold.", "threshold_shift_of_all_cells_V": {"mean": -0.138, "standard_error": 0.072, "cells": 128, "mean_from_the_stack_with_no_layer": 0.127}, "r2SCAN": {"vacuum_step_hafnia_less_silica_eV": -1.079, "slab_gap_eV": 3.238, "highest_filled_state_shares": {"O": 0.94, "Si": 0.0, "Hf": 0.05, "Tb": 0.01, "Nb": 0.0}, "lowest_empty_state_shares": {"O": 0.33, "Si": 0.01, "Hf": 0.02, "Tb": 0.01, "Nb": 0.64}, "threshold_shift_V": -0.211, "largest_force_left_eV_per_angstrom": 1.77, "dopants": {"Nb": {"effective_coordination_number": 4.74, "oxygen_bond_angstrom": 1.93, "share_of_its_oxygens_on_Si": 0.28, "share_of_its_oxygens_on_Hf": 0.44}, "Tb": {"effective_coordination_number": 5.27, "oxygen_bond_angstrom": 2.291, "share_of_its_oxygens_on_Si": 0.22, "share_of_its_oxygens_on_Hf": 0.7}}, "Si_O_Si_bridges": 42, "oxygens_on_one_Si": 12, "O_O_bonds": 0}, "structure_from_the_learned_potentials": {"cell_angstrom": [10.5, 10.5, 29.0], "elements": "O O O Si O Si Si Si Si O O O Si O O Si O O Si O Si O O Si O Si O Si O Si O O O O O Si O O Si O Si O O O O O O Si O O O O O O O Si O Si Si Si Si O Si O O O O O Si O O O O Hf O Hf Hf O O O O O O O O O Hf Hf O O O Hf O Hf O O O O Hf O Hf O O O Hf O Hf Hf O O O O Hf Hf Hf O Hf Hf O Hf O O O Hf Hf Hf O O O Hf O Hf O O O O O O O O Hf O O O O O O Tb Tb Nb O O O O Tb Nb O O Tb O O O O Nb O Nb O O", "tags": "101001111001011111000011000010001111110101010010000100011110101101010100221221221222211121211122222122112111212212211112111122121221112121111222111111111111111111111111", "positions_angstrom": [[2.816, 5.403, 10.008], [8.64, 5.703, 7.349], [2.317, 9.834, 8.912], [5.654, 4.928, 6.539], [6.681, 10.021, 8.648], [6.013, 1.006, 8.936], [2.128, 5.634, 17.145], [2.353, 6.411, 11.23], [1.645, 4.826, 9.051], [6.353, 4.644, 7.985], [8.553, 8.902, 7.23], [2.828, 2.331, 11.361], [1.719, 0.686, 8.33], [9.784, 10.494, 12.509], [6.381, 5.621, 10.502], [8.793, 0.113, 11.238], [4.728, 1.138, 9.937], [0.461, 2.727, 12.245], [2.967, 1.622, 5.761], [2.766, 3.223, 5.45], [8.082, 9.222, 8.728], [2.188, 3.916, 7.818], [7.729, 7.765, 9.447], [1.322, 2.549, 10.836], [8.873, 7.211, 5.202], [7.969, 4.474, 8.196], [9.904, 9.843, 5.19], [2.728, 4.519, 6.403], [6.058, 5.364, 13.18], [0.227, 0.651, 5.731], [0.451, 7.987, 6.571], [4.494, 1.259, 5.267], [7.53, 3.668, 11.865], [9.098, 9.958, 9.774], [8.561, 4.196, 9.666], [2.815, 8.36, 9.23], [9.001, 1.761, 11.055], [6.249, 7.823, 11.716], [8.563, 2.838, 5.808], [1.155, 1.455, 9.649], [8.208, 5.837, 5.778], [7.018, 2.074, 9.614], [2.876, 1.287, 7.355], [5.237, 7.27, 15.12], [8.455, 3.114, 7.422], [5.592, 3.574, 5.674], [1.25, 5.814, 12.192], [9.53, 8.482, 6.017], [0.432, 0.506, 7.346], [6.58, 5.996, 5.731], [1.726, 0.815, 5.068], [1.838, 7.719, 10.369], [4.114, 5.325, 6.665], [0.811, 6.047, 8.357], [7.326, 1.817, 5.392], [7.279, 6.952, 10.77], [0.958, 6.045, 16.116], [4.423, 2.074, 11.273], [4.64, 8.091, 11.623], [1.43, 6.865, 7.105], [8.01, 2.913, 10.52], [1.761, 5.754, 5.954], [6.143, 4.614, 11.796], [0.803, 3.899, 10.071], [8.563, 4.352, 5.122], [3.715, 6.818, 12.02], [5.712, 1.647, 7.506], [4.255, 8.462, 10.055], [5.797, 2.002, 5.935], [8.438, 6.561, 11.822], [2.737, 7.598, 7.736], [9.898, 2.016, 5.427], [8.241, 3.06, 22.118], [9.715, 10.059, 23.503], [2.568, 1.239, 16.606], [9.716, 3.059, 23.503], [1.877, 8.309, 22.4], [6.956, 8.114, 20.124], [0.51, 4.807, 23.87], [2.99, 6.559, 22.115], [4.646, 2.549, 18.56], [5.711, 6.561, 21.921], [8.569, 1.311, 23.931], [3.318, 4.809, 23.929], [8.239, 6.562, 22.119], [4.444, 4.704, 19.853], [2.93, 3.388, 19.34], [7.756, 3.302, 16.21], [0.51, 8.31, 23.873], [9.666, 7.961, 20.081], [5.71, 10.06, 21.922], [10.276, 9.898, 19.801], [1.58, 4.773, 20.325], [0.114, 7.713, 15.477], [0.464, 3.059, 21.915], [5.759, 1.309, 23.878], [2.993, 3.06, 22.114], [8.57, 8.312, 23.932], [4.464, 3.058, 23.505], [1.796, 1.93, 20.024], [7.128, 1.311, 22.407], [3.317, 1.31, 23.928], [4.067, 0.009, 19.037], [7.274, 10.223, 11.694], [7.129, 4.81, 22.405], [8.793, 7.687, 16.629], [0.669, 6.559, 19.838], [5.87, 9.891, 19.657], [0.461, 10.058, 21.916], [3.684, 9.061, 16.781], [0.462, 6.56, 21.916], [8.571, 4.812, 23.93], [8.37, 7.364, 18.594], [7.126, 8.311, 22.408], [1.88, 4.808, 22.4], [4.932, 10.463, 14.932], [2.901, 8.91, 18.683], [8.081, 9.859, 16.512], [7.005, 4.924, 20.338], [4.461, 10.059, 23.506], [4.446, 8.079, 19.663], [7.89, 1.293, 16.22], [7.704, 3.33, 18.22], [5.499, 6.378, 19.875], [1.878, 1.31, 22.399], [9.715, 6.56, 23.502], [1.655, 8.434, 20.282], [5.759, 4.809, 23.875], [5.8, 3.467, 16.187], [4.462, 6.558, 23.505], [5.714, 3.059, 21.921], [5.602, 5.538, 16.309], [1.121, 10.009, 18.239], [0.444, 1.356, 14.759], [3.317, 8.309, 23.927], [7.467, 5.356, 15.585], [0.51, 1.31, 23.87], [10.411, 2.068, 17.542], [2.033, 6.875, 18.278], [6.657, 1.241, 20.218], [6.25, 3.141, 19.615], [2.989, 10.06, 22.115], [8.238, 10.06, 22.119], [5.758, 8.309, 23.88], [3.633, 5.635, 16.604], [7.302, 9.276, 14.573], [8.766, 9.498, 18.43], [9.867, 5.152, 12.739], [7.33, 7.018, 13.968], [6.366, 0.155, 13.395], [6.325, 9.961, 17.683], [5.022, 3.576, 11.263], [9.608, 6.88, 14.084], [7.7, 1.35, 13.666], [10.232, 2.956, 19.633], [9.768, 1.792, 13.475], [5.077, 1.318, 12.545], [10.177, 9.74, 15.965], [4.698, 0.931, 16.96], [4.531, 9.108, 12.898], [1.896, 4.177, 17.842], [9.652, 5.791, 18.823], [9.183, 3.421, 14.289], [3.953, 8.697, 14.935], [2.138, 8.328, 14.758], [0.812, 0.788, 16.665], [9.511, 1.131, 20.161], [6.384, 6.368, 18.016]]}, "structure_after_r2SCAN": {"cell_angstrom": [10.5, 10.5, 29.0], "elements": "O O O Si O Si Si Si Si O O O Si O O Si O O Si O Si O O Si O Si O Si O Si O O O O O Si O O Si O Si O O O O O O Si O O O O O O O Si O Si Si Si Si O Si O O O O O Si O O O O Hf O Hf Hf O O O O O O O O O Hf Hf O O O Hf O Hf O O O O Hf O Hf O O O Hf O Hf Hf O O O O Hf Hf Hf O Hf Hf O Hf O O O Hf Hf Hf O O O Hf O Hf O O O O O O O O Hf O O O O O O Tb Tb Nb O O O O Tb Nb O O Tb O O O O Nb O Nb O O", "tags": "101001111001011111000011000010001111110101010010000100011110101101010100221221221222211121211122222122112111212212211112111122121221112121111222111111111111111111111111", "positions_angstrom": [[2.943, 5.396, 9.894], [8.64, 5.703, 7.349], [2.302, 9.829, 8.936], [5.654, 4.928, 6.539], [6.681, 10.021, 8.648], [5.998, 1.019, 8.941], [2.588, 5.618, 16.698], [2.615, 6.362, 11.187], [1.687, 4.851, 9.04], [6.353, 4.644, 7.985], [8.553, 8.902, 7.23], [2.848, 2.398, 11.36], [1.719, 0.686, 8.33], [9.899, 10.63, 12.319], [6.434, 5.641, 10.626], [8.938, 0.245, 11.024], [4.684, 1.175, 9.904], [0.409, 2.696, 12.157], [2.967, 1.622, 5.761], [2.766, 3.223, 5.45], [8.082, 9.222, 8.728], [2.188, 3.916, 7.818], [7.791, 7.742, 9.42], [1.34, 2.574, 10.826], [8.873, 7.211, 5.202], [7.969, 4.474, 8.196], [9.904, 9.843, 5.19], [2.728, 4.519, 6.403], [6.15, 5.218, 13.366], [0.227, 0.651, 5.731], [0.451, 7.987, 6.571], [4.494, 1.259, 5.267], [7.597, 3.646, 11.871], [9.23, 9.93, 9.646], [8.56, 4.254, 9.662], [2.886, 8.371, 9.203], [9.125, 1.826, 10.67], [6.451, 7.895, 11.674], [8.563, 2.838, 5.808], [1.201, 1.511, 9.617], [8.208, 5.837, 5.778], [6.917, 2.165, 9.624], [2.876, 1.287, 7.355], [5.671, 7.385, 14.78], [8.455, 3.114, 7.422], [5.592, 3.574, 5.674], [1.618, 5.698, 12.2], [9.53, 8.482, 6.017], [0.432, 0.506, 7.346], [6.58, 5.996, 5.731], [1.726, 0.815, 5.068], [2.023, 7.695, 10.412], [4.114, 5.325, 6.665], [0.811, 6.047, 8.357], [7.326, 1.817, 5.392], [7.413, 6.929, 10.761], [1.356, 5.992, 15.73], [4.435, 2.148, 11.228], [4.841, 8.117, 11.444], [1.43, 6.865, 7.105], [8.008, 2.946, 10.47], [1.761, 5.754, 5.954], [6.22, 4.592, 11.88], [0.839, 3.978, 10.108], [8.563, 4.352, 5.122], [4.025, 6.782, 11.876], [5.712, 1.647, 7.506], [4.392, 8.47, 9.896], [5.797, 2.002, 5.935], [8.598, 6.504, 11.759], [2.737, 7.598, 7.736], [9.898, 2.016, 5.427], [8.66, 3.094, 21.614], [10.133, 10.093, 22.999], [2.977, 1.324, 16.283], [10.135, 3.093, 22.999], [2.296, 8.343, 21.896], [7.374, 8.115, 19.578], [0.929, 4.841, 23.366], [3.409, 6.593, 21.611], [5.072, 2.677, 18.149], [6.13, 6.595, 21.417], [8.988, 1.345, 23.427], [3.737, 4.843, 23.425], [8.658, 6.596, 21.615], [4.793, 4.762, 19.511], [3.326, 3.399, 18.994], [8.335, 3.36, 15.868], [0.928, 8.344, 23.369], [10.059, 7.936, 19.558], [6.129, 10.094, 21.418], [10.645, 9.912, 19.373], [1.927, 4.785, 19.84], [0.679, 7.717, 15.055], [0.882, 3.093, 21.411], [6.177, 1.343, 23.374], [3.411, 3.094, 21.61], [8.988, 8.346, 23.428], [4.883, 3.092, 23.001], [2.238, 1.887, 19.636], [7.546, 1.345, 21.903], [3.736, 1.344, 23.424], [4.538, 0.085, 18.555], [7.408, 10.366, 11.433], [7.548, 4.844, 21.901], [9.013, 7.773, 16.095], [1.074, 6.583, 19.33], [6.331, 9.946, 19.144], [0.88, 10.092, 21.412], [3.936, 9.073, 16.376], [0.88, 6.594, 21.412], [8.989, 4.846, 23.426], [8.724, 7.315, 18.101], [7.544, 8.345, 21.904], [2.298, 4.842, 21.896], [5.28, 10.424, 14.65], [3.324, 8.998, 18.278], [8.599, 9.882, 16.079], [7.431, 4.99, 19.818], [4.88, 10.093, 23.002], [4.894, 8.158, 19.177], [9.103, 1.311, 15.508], [8.231, 3.214, 17.871], [5.867, 6.396, 19.327], [2.297, 1.344, 21.895], [10.134, 6.594, 22.998], [2.051, 8.43, 19.805], [6.178, 4.843, 23.371], [6.35, 3.274, 15.719], [4.881, 6.592, 23.001], [6.132, 3.093, 21.417], [5.949, 5.339, 15.542], [1.525, 10.11, 17.884], [1.138, 1.251, 14.326], [3.736, 8.343, 23.423], [8.015, 5.295, 15.336], [0.928, 1.344, 23.366], [10.926, 2.251, 17.122], [2.498, 6.876, 17.814], [7.072, 1.28, 19.756], [6.668, 3.187, 19.201], [3.408, 10.094, 21.612], [8.657, 10.094, 21.615], [6.176, 8.343, 23.376], [4.049, 5.583, 16.055], [7.704, 9.417, 14.233], [9.137, 9.491, 17.998], [10.169, 5.019, 12.51], [7.889, 7.207, 13.892], [6.549, 0.262, 13.138], [6.849, 10.314, 17.178], [5.037, 3.653, 11.309], [10.092, 6.935, 13.716], [7.763, 1.529, 13.502], [10.522, 3.047, 19.166], [9.956, 1.66, 13.632], [5.16, 1.389, 12.448], [10.707, 9.669, 15.627], [5.106, 1.123, 16.546], [4.626, 9.222, 12.605], [2.42, 4.178, 17.417], [10.057, 5.789, 18.289], [9.617, 3.452, 14.224], [4.315, 8.666, 14.581], [2.518, 8.197, 14.288], [1.242, 0.86, 16.323], [9.902, 1.15, 19.684], [6.67, 6.281, 17.462]]}, "notes_on_the_results": {"known_limit": "Where our DFT code holds a lanthanide's 4f shell in the core, it uses pslibrary's PAW files with an added f projector. That projector was set by agreement with VASP, so a repeat in VASP isn't wholly independent. "}, "run_times": ["melt and quench of 2 cells with the learned potential PET-MAD, 64 runs (168 atoms): 2,110 to 5,756 s each on 4 vCPUs (AMD EPYC, Intel Xeon).", "r²SCAN relaxation in our DFT code, 128 runs (168 atoms): 141 to 1,227 s each on 16 vCPUs (AMD EPYC, Intel Xeon).", "HSE06 single point in our DFT code, 4 runs (168 atoms): 643 to 1,823 s each on 16 vCPUs (AMD EPYC, Intel Xeon)."]}